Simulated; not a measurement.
{"formula": "Hf3TiC4", "space_group": "Cmmm", "property": "band gap", "method": {"name": "HSE06, without phonons or spin–orbit coupling", "program": "dft", "known_error": "In our tests HSE06 closed several narrow gaps, of up to 0.3 eV, and an optical one of 0.75 eV. A zero can also be false where the real crystal has a lower symmetry."}, "values": {"band_gap_eV": 0.0}, "structure": {"cell": {"a": 6.461, "b": 9.138, "c": 3.235}, "sites": [["Hf", "2a", 0, 0, 0], ["Hf", "4f", 0.25, 0.25, 0.5], ["Ti", "2b", 0.5, 0, 0], ["C", "4h", 0.2571, 0, 0.5], ["C", "4i", 0, 0.2535, 0]], "relaxed_in": "r²SCAN", "starting_structure": "a calculated one from the Alexandria database"}, "ground_state": {"method": "r²SCAN", "program": "dft", "energy_above_hull_meV_per_atom": 39, "band_gap_eV": 0.0, "band_gap_with_spin_orbit_eV": 0.0, "magnetic_order": "none"}, "run_times": {"this_property": ["HSE06 single point with band energies (8 atoms, 150 k-points, bands at 4 k-points): 79 s on 16 vCPUs (AMD EPYC)."]}}